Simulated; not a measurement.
{"formula": "MgPdSb", "space_group": "F-43m", "property": "surface energy and work function", "of": {"face": "(1 1 1)", "terminations": ["Sb, with Pd at 0.91 Å beneath it as cut", "Mg, with Pd at 0.91 Å beneath it as cut"]}, "method": {"name": "r²SCAN on a slab", "program": "dft", "known_error": "In our r²SCAN tests, work functions were 0.2 eV too low on average and up to 0.7 (37 faces of 16 crystals), and five elements' mean surface energies within 21% of measurement; compounds' are untested."}, "notes": ["The surface stress is rough: in our test on one face of a metal, it went from 0.8 to 1.9 N/m with the mesh and the thickness.", "The cut breaks 17.5 Mg–Sb (3.15 Å), 5.8 Mg–Pd (2.73 Å) and 5.8 Pd–Sb (2.73 Å) bonds per nm², for the two new faces together.", "The slab's two sides differ, so its energy and stress are their means, and any pair of numbers is in the order of the terminations.", "The slab is bare and stoichiometric. A learned potential (PET-OMat) chose its cut and starting positions, from which r²SCAN relaxed it, with its middle held. A reconstruction may have been missed, and no other thickness was tried.", "The values leave out spin–orbit coupling."], "structure": {"cell": {"a": 6.295}, "sites": [["Mg", "4a", 0, 0, 0], ["Pd", "4c", 0.25, 0.25, 0.25], ["Sb", "4b", 0.5, 0.5, 0.5]], "relaxed_in": "r²SCAN", "starting_structure": "a calculated one from the Materials Project", "slab": {"atoms": 12, "thickness_A": 14.5, "surface_cell": {"a": 4.45, "b": 4.45, "gamma": 120.0}}}, "values": {"mean_surface_energy_J_per_m2": 0.91, "work_function_eV": [4.85, 3.0], "mean_tensile_surface_stress_averaged_over_directions_N_per_m": -1.1, "outer_atoms_move_out_from_slab_middle_A": [{"Sb": -0.2}, {"Mg": -0.35}]}, "ground_state": {"method": "r²SCAN", "program": "dft", "energy_above_hull_meV_per_atom": 0, "magnetic_order": "none"}, "run_times": {"this_property": ["The learned potential PET-OMat, first guess at the structure, which DFT may not use (3 atoms): 9 s on 4 vCPUs (AMD EPYC).", "The learned potential PET-OMat, screening and relaxations of candidate slabs, 3 runs (at most 112 atoms): from 26 s (1 face) to 72 s (7 faces) on 16 vCPUs (Intel Xeon), summing to 2.1 min.", "r²SCAN relaxation in a fixed cell, 4 runs (cell with vacuum): from 12 s (12 atoms, 81 k-points, 4 steps) to 55 s (30 atoms, 36 k-points, 4 steps) on 16 vCPUs (AMD EPYC), summing to 2.3 min.", "r²SCAN single point, 3 runs (cell with vacuum): from 25 s (15 atoms, 169 k-points) to 53 s (30 atoms, 81 k-points) on 16 vCPUs (AMD EPYC), summing to 2.1 min.", "r²SCAN single point, 5 runs: from 38 s (12 atoms, 169 k-points, cell with vacuum) to 90 s (3 atoms, 3,510 k-points) on 4 vCPUs (AMD EPYC), summing to 5.0 min.", "Together these used 2.1 vCPU-hours.", "These runs were for 4 cuts of its faces together."]}}